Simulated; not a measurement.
{"formula": "MgCuZn11", "space_group": "C2/m", "property": "Bader charges", "method": {"name": "r²SCAN, with Bader's analysis of the density", "program": "our DFT code", "known_error": "In our tests on over 100 crystals, our DFT code's and VASP's mean charges of an element differed by 0.01 e in the median, and by about 0.3 e at most, in perchlorates, where our DFT code's match a calculation with all the electrons."}, "notes": ["Sites are numbered by element in the order of the structure's list, and are given only where an element's atoms differ by 0.05 e or more.", "A Bader charge is not an oxidation state: in a salt it's usually smaller, and in an alloy it also counts how the atoms share the space.", "Our own script averages the atoms' charges, and gives any maximum of the density on a bond between two like atoms of a non-metal or metalloid to those atoms.", "Electrons between the atoms, as in an electride, count as an atom's unless the density has a maximum there."], "structure": {"cell": {"a": 5.061, "b": 12.372, "c": 6.585, "beta": 112.27}, "sites": [["Mg", "2a", 0, 0, 0], ["Cu", "2c", 0, 0, 0.5], ["Zn", "2d", 0, 0.5, 0.5], ["Zn", "4e", 0.25, 0.25, 0], ["Zn", "8j", 0.1138, 0.3923, 0.2183], ["Zn", "8j", 0.167, 0.1731, 0.3545]], "relaxed_in": "r²SCAN", "starting_structure": "a calculated one from the Alexandria database"}, "values": {"mean_charges_e": {"Mg": 1.62, "Cu": -0.34, "Zn": -0.12}, "charges_of_unlike_sites_e": {"Zn1": -0.11, "Zn2": -0.16, "Zn3": -0.16, "Zn4": -0.05}, "mean_basin_volumes_Å3": {"Mg": 6.9, "Cu": 14.1, "Zn": 15.4}}, "ground_state": {"method": "r²SCAN", "program": "our DFT code", "energy_above_hull_meV_per_atom": 37, "magnetic_order": "none"}, "run_times": {"this_property": ["Our DFT code, r²SCAN single point with Bader charges (13 atoms, 480 k-points): 27 s on 16 vCPUs (AMD EPYC)."]}}